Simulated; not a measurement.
{"formula": "ZnSnN2", "space_group": "Pna2_1", "property": "band gap under pressure", "method": {"name": "r²SCAN, from cells of slightly less and more volume with the shape and atoms relaxed, at 0 K", "program": "dft", "known_error": "In our tests of r²SCAN on nine mostly stiff crystals without moments, the gap's dE/d ln V was on average 1.0 eV from the measured one and its dE/dP 7 meV per GPa, though a soft crystal's error per GPa can be many times that."}, "notes": ["The slopes leave out spin–orbit coupling, which can change them."], "values": {"gap_slope_with_pressure_meV_per_GPa": 16.9, "gap_slope_with_log_volume_eV": -2.56, "least_direct_gap_slope_with_log_volume_eV": -2.56, "hydrostatic_bulk_modulus_GPa": 151}, "structure": {"cell": {"a": 5.847, "b": 6.733, "c": 5.474}, "sites": [["Zn", "4a", 0.0827, 0.125, 0], ["Sn", "4a", 0.088, 0.6249, 0.0004], ["N", "4a", 0.08, 0.1243, 0.3749], ["N", "4a", 0.0825, 0.6256, 0.3795]], "relaxed_in": "r²SCAN", "starting_structure": "a calculated one from the Materials Project"}, "ground_state": {"method": "r²SCAN", "program": "dft", "energy_above_hull_meV_per_atom": 0, "band_gap_eV": 0.53, "band_gap_with_spin_orbit_eV": 0.53, "magnetic_order": "none"}, "notes_on_the_results": {"notes": ["With 2% less and more volume (steps of 0.02 in ln V), and the shape and atoms relaxed, the pressure changes by +3.16 and −2.89 GPa, which is a bulk modulus of 151 GPa. Each 1% of volume changes a by 0.31%, b by 0.36% and c by 0.33%.", "The r²SCAN gap changes by +51 meV when squeezed and by −52 meV when stretched, so dE/d ln V is −2.56 eV and dE/dP is 16.9 meV per GPa.", "The gap stays direct, so the least direct gap has nearly the same slope.", "The remaining notes are on the crystal's structure and ground state.", "At its size, the gap in r²SCAN is typically 20 to 40% too narrow, by our tests, and can be under half the real one."]}, "run_times": {"this_property": ["r²SCAN relaxation in a fixed cell, 6 runs (16 atoms, 200 k-points): from 15 s (2 steps) to 33 s (4 steps) on 16 vCPUs (AMD EPYC), summing to 2.0 min.", "r²SCAN single point with band energies (16 atoms, 120 k-points, bands at 42 k-points): 32 s on 4 vCPUs (AMD EPYC).", "r²SCAN single point with band energies, 2 runs (16 atoms, 120 k-points, bands at 42 k-points): 10 to 12 s each on 16 vCPUs (AMD EPYC).", "Together these used 41 vCPU-minutes."]}}